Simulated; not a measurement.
{"formula": "RbNpTaO6", "space_group": "Imma", "property": "relaxed structure and formation energy", "method": {"name": "r²SCAN", "program": "dft", "known_error": "On compounds of Pa to Cm in our tests, with or without rVV10, it missed over 50 measured formation enthalpies by 0.07 to 0.08 eV per atom and 147 volumes by 2.2% on average."}, "notes": ["A learned potential took the relaxation's first steps, and DFT finished it. No distortion of lower symmetry was looked for, except any that an order of spins or orbitals brings, so the crystal may be unstable against one.", "The values with spin–orbit coupling rest on a further run, with no atom moved and the spins started along c. All the others leave it out. With Pa to Cm we haven't tested the coupling's effect on the formation energy against measurement, and it can differ much between functionals and between programs.", "The hull is built from a list of measured and predicted phases of these elements, in the same method. Most of those were relaxed by a learned potential and then loosely by DFT, which in a few left the potential's cell as it was.", "In our tests the cohesive energies of 22 transition metals missed by 0.4 eV per atom on average, and a compound carries its elements' errors in proportion.", "In our tests the cohesive energies of Th to Cm missed by up to 1 eV per atom.", "A label such as O1 counts that element's sites, in the structure's order.", "The formation energy is relative to bcc Rb, α-Np, bcc Ta and O₂ molecules.", "Our list of phases has no other structure of this formula, so none was compared.", "A partly filled 5f shell has several states in r²SCAN, and a calculation can end in one that is up to 0.1 eV per atom above the lowest, with another gap and another ranking of the magnetic orders.", "The moments on neptunium are the spins alone, without the orbital moment, which opposes the spin and is usually as large or larger. The real moments on neptunium, and their order, may be quite different, or they may vanish.", "Neptunium has no stable isotope, so this crystal is radioactive.", "Its gap is called direct or indirect in the zone of the magnetic cell, which is twice as large as the crystal's primitive cell and folds its bands. r²SCAN puts the filled 5f levels of neptunium too high and the empty ones too low, so the real gap may be much wider than r²SCAN's, as it was by 1.5 to 2 eV in our tests of three dioxides.", "With spin–orbit coupling a gap in r²SCAN is usually too narrow, so it needn't be nearer the real one than the gap without.", "r²SCAN can choose the wrong magnetic order, or give one to a crystal that really has none."], "caution": "Some of these results are doubtful; see the notes after them.", "structure": {"cell": {"a": 7.413, "b": 7.768, "c": 10.662}, "sites": [["Rb", "4e", 0, 0.25, 0.6071], ["Np", "4a", 0, 0, 0], ["Ta", "4c", 0.25, 0.25, 0.25], ["O", "4e", 0, 0.25, 0.3069], ["O", "4e", 0, 0.25, 0.9255], ["O", "16j", 0.1958, 0.0669, 0.1248]], "relaxed_in": "r²SCAN", "before_relaxation": {"source": "a calculated one from the Alexandria database", "space_group": "Imma", "cell": {"a": 7.484, "b": 7.828, "c": 10.775}, "sites": [["Rb", "4e", 0, 0.25, 0.6135], ["Np", "4a", 0, 0, 0], ["Ta", "4c", 0.25, 0.25, 0.25], ["O", "4e", 0, 0.25, 0.307], ["O", "4e", 0, 0.25, 0.9264], ["O", "16j", 0.1944, 0.0665, 0.1254]]}}, "values": {"formation_energy_eV_per_atom": -2.944, "energy_above_hull_meV_per_atom": 24, "cohesive_energy_eV_per_atom": 6.29, "band_gap_eV": 1.92, "gap_is_direct": true, "least_direct_gap_eV": 1.92, "density_g_per_cm3": 6.49, "volume_Å3_per_atom": 17.05, "magnetic_order": "antiferromagnetic", "kind_of_order_is_decided_in_this_method": true, "net_moment_μB_per_formula_unit": 0.0, "formation_energy_with_spin_orbit_eV_per_atom": -2.976, "band_gap_with_spin_orbit_eV": 1.6, "dimensions_of_bonding": 3, "is_polar": false, "nearest_neighbours_Å": {"Ta–O": 1.95, "Np–O": 2.04, "Rb–O": 3.2}, "neighbours": {"Rb": "12 O at 3.20 to 3.72 Å [6 more O at 3.99 to 4.04 Å]", "Np": "6 O (4 at 2.04 and 2 at 2.10 Å) [NpO₆ octahedron]", "Ta": "6 O (2 at 1.95 and 4 at 1.99 Å) [TaO₆ octahedron]", "O1": "2 Ta at 1.95 Å (144° apart) and 1 Rb at 3.20 Å", "O2": "2 Np at 2.10 Å (136° apart) and 3 Rb (1 at 3.39 and 2 at 3.72 Å)", "O3": "1 Ta at 1.99 Å, 1 Np at 2.04 Å and 2 Rb at 3.34 and 3.64 Å"}, "shortest_distances_of_other_pairs_Å": {"Ta–Ta": 3.71, "Np–Ta": 3.78, "Np–Np": 3.88}, "lowest_mixture_of_other_formulas": [{"formula": "Rb2Np2O7", "space_group": "Imma", "share_of_atoms": 0.535, "formation_energy_eV_per_atom": -2.879, "structure_is_by_analogy": true}, {"formula": "RbTa5O13", "space_group": "Pbcm", "share_of_atoms": 0.264, "formation_energy_eV_per_atom": -3.065, "structure_is_by_analogy": true}, {"formula": "NpTa3O10", "space_group": "Fddd", "share_of_atoms": 0.194, "formation_energy_eV_per_atom": -3.186, "structure_is_by_analogy": true}, {"formula": "O2", "space_group": "C2/m", "share_of_atoms": 0.007, "formation_energy_eV_per_atom": -0.028, "structure_is_from": "the Materials Project"}], "energy_above_that_mixture_meV_per_atom": 24}, "notes_on_the_results": {"notes": ["Through its 6 O, Np shares corners with 2 Np (Np–O–Np 136°) and 4 Ta. Through its 6 O, Ta shares corners with 4 Np and 2 Ta (Ta–O–Ta 144°). That count leaves out Rb.", "Its band edges weren't searched for again with spin–orbit coupling, so its gap with that may be too wide."]}, "run_times": {"relaxation_and_ground_state": ["The learned potential PET-OMat, first guess at the structure, which DFT may not use (18 atoms): 8 s on 4 vCPUs (AMD EPYC).", "r²SCAN single point, 7 runs (18 atoms): from 13 s (3×3×3 k-mesh, light settings) to 61 s (4×4×4 k-mesh, spin-polarised, light settings) on 4 vCPUs (Intel Xeon), summing to 4.9 min.", "r²SCAN single point, 17 runs (spin-polarised): from 17 s (18 atoms, 3×3×3 k-mesh, light settings) to 97 s (36 atoms, 32 k-points, light settings) on 16 vCPUs (Intel Xeon), summing to 12 min.", "r²SCAN relaxation (18 atoms, 3×3×3 k-mesh, spin-polarised, 6 steps): 47 s on 16 vCPUs (Intel Xeon).", "r²SCAN single point with band energies, 3 runs (36 atoms, spin-polarised): from 48 s (18 k-points, bands at 12 k-points) to 97 s (64 k-points, bands at 18 k-points) on 16 vCPUs (Intel Xeon), summing to 3.9 min.", "r²SCAN+SOC single point with band energies (36 atoms, 18 k-points, bands at 12 k-points): 6.8 min on 16 vCPUs (Intel Xeon).", "Together these used 6.5 vCPU-hours."]}}